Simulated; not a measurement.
{"material": "amorphous Sb₂₅Ag₅Se₅₀Te₂₀", "nominal_atomic_percent": {"Ag": 5.0, "Sb": 25.0, "Se": 50.0, "Te": 20.0}, "how_its_cells_were_made": "The learned potential PET-MAD-S 1.6 cooled 6 melts of about 100 atoms (starting temperature 900 to 1000 K) at 7.4 to 7.9 K/ps, under 1 GPa and with its pressure corrected to DFT's, to 45% of their starting temperature, and then to 300 K in a few ps. VASP, in r²SCAN+rVV10 without spin, then relaxed each glass's atoms and volume at 0 K. The melts were cooled under a load, which was chosen to bring six trial glasses near their measured densities. So fast a quench leaves more disorder than a real glass has, and the composition may really crystallise or unmix.", "cells": 6, "density": {"method": "The volume that VASP's r²SCAN+rVV10 gave after the learned potential's quench.", "known_error": "It was about 4% under the measured density in 32 chalcogenide glasses and films.", "g_per_cm3": 5.44}, "thermal_conductivity": {"method": "Calculated by the harmonic theory of Allen and Feldman, in r²SCAN+rVV10 without spin, by our plane-wave PAW DFT code. That relaxed each cell's atoms again at its volume, to 0.003 eV/Å, and found its force constants by perturbation theory, at 420 eV and Γ. They were interpolated to 4×4×4 wavevectors, with the long-ranged forces of the Born charges. Those forces are left out in cells 1, 2, 3, 4 and 5, where the filled and empty levels at that k-point, which may be a defect's, lie within 0.5 eV, and the levels there are smeared by 0.05 eV. A mode's diffusivity sums its couplings to the others by the heat flux, and we gave that sum's delta function a Gaussian's standard deviation of 0.3 to 0.31 meV, which is four spacings of the lower half of the modes. The modes have Bose–Einstein statistics, and the structure is frozen at every temperature. Anharmonicity, the long free paths of sound waves, any electrons' heat and a film's interfaces are left out.", "known_error": "It usually reads low, and it failed its check on changes. For about 35 chalcogenide glasses and films at room temperature, it gave a median of about 0.75 of the measured value, and 0.6 to 1.15 for eight in ten. Most bulk selenides read about 0.7, as did Ge₂Sb₂Te₅, the best-measured film, while one laboratory's films and two Te-rich glasses mostly read high. It followed the changes among bulk Ge–Ga–Se glasses, but among like tellurides it did worse than assuming none. Other temperatures are unchecked, and many such glasses soften or crystallise below 600 K.", "numerical_tests": "In tests on about ten chalcogenide cells, another k-point moved the value at 300 K by up to 4%, and the recommended 500 eV by about 1% at most. Leaving out the Born charges' forces lowered it by 2 to 6%. VASP's force constants, with our own sum, gave 7% more in one cell. Twice the atoms moved GeSe₂'s by −1 ± 3%.", "cautions": ["Some of these results are doubtful; see the notes after them."], "at_300_k_w_per_m_k": 0.163, "its_standard_error_over_the_cells": 0.005, "by_cell_at_300_k_w_per_m_k": {"1": 0.161, "2": 0.153, "3": 0.149, "4": 0.161, "5": 0.171, "6": 0.18}, "thermal_diffusivity_at_300_k_mm2_per_s": 0.124, "by_temperature_w_per_m_k": {"100 K": 0.15, "150 K": 0.158, "200 K": 0.16, "250 K": 0.162, "300 K": 0.163, "400 K": 0.163, "500 K": 0.164, "600 K": 0.164}, "notes_on_the_results": {"cautions": ["In cell 4, some interpolated modes away from Γ are imaginary, and are left out."]}}, "minimum_thermal_conductivity": {"method": "Cahill and Pohl's formula, for comparison, with the speeds of sound from Voigt's averages of VASP's r²SCAN+rVV10 elastic constants. For those a learned potential proposed how the ions follow a strain.", "known_error": "It reads high. For about 35 chalcogenides, the value at 300 K was a median 1.3 times the measured one, and 1.1 to 2.1 for eight in ten. Such cells' Young's moduli average about 14% under the measured ones, so the speeds are probably a little low.", "longitudinal_and_transverse_speeds_km_per_s": [2.29, 1.21], "at_300_k_w_per_m_k": 0.26, "at_high_temperature_w_per_m_k": 0.27}, "thermodynamics": {"method": "Our harmonic sums over the same r²SCAN+rVV10 modes of our DFT code, at constant volume.", "known_error": "They weren't checked against measurements. They leave out anharmonicity, expansion, the glass transition and the configurational entropy.", "heat_capacity_j_per_g_k": {"100 K": 0.196, "150 K": 0.221, "200 K": 0.232, "250 K": 0.237, "300 K": 0.24, "400 K": 0.243, "500 K": 0.245, "600 K": 0.245}, "vibrational_entropy_at_300_k_j_per_k_and_mole_of_atoms": 47.0, "zero_point_energy_mev_per_atom": 20.2}, "vibrations": {"method": "Our sums over the same harmonic r²SCAN+rVV10 modes and Allen–Feldman diffusivities of our DFT code, with the cells pooled. A participation ratio is 1 where all atoms share a mode's energy equally.", "known_error": "They weren't checked against measurements. In four cells of various glasses, VASP's wavenumbers agreed within about 5 cm⁻¹ (root mean square). So small a cell describes the lowest band poorly, and overstates a localised mode's participation ratio.", "columns": ["per cent of the modes", "their mean diffusivity in mm²/s", "per cent of the conductivity at 300 K", "their mean participation ratio at Γ", "per cent of the infrared intensity at Γ, by the Born charges of cell 6"], "by_wavenumber_per_cm": {"0 to 20": [3.2, 0.46, 12.3, 0.36, 0.3], "20 to 40": [11.7, 0.266, 25.8, 0.45, 2.7], "40 to 60": [14.4, 0.191, 22.7, 0.49, 7.0], "60 to 80": [13.3, 0.145, 15.8, 0.45, 9.1], "80 to 100": [10.9, 0.104, 9.3, 0.38, 10.7], "100 to 120": [8.2, 0.063, 4.2, 0.27, 11.2], "120 to 140": [5.7, 0.044, 2.0, 0.14, 13.7], "140 to 160": [5.6, 0.034, 1.5, 0.12, 8.2], "160 to 180": [6.4, 0.039, 2.0, 0.15, 12.5], "180 to 200": [7.8, 0.042, 2.5, 0.19, 12.6], "200 to 220": [8.0, 0.027, 1.6, 0.15, 8.4], "220 to 240": [3.5, 0.012, 0.3, 0.08, 2.9], "240 to 260": [0.9, 0.001, 0.0, 0.03, 0.4], "260 to 280": [0.3, 0.0, 0.0, 0.02, 0.1], "280 to 300": [0.1, 0.0, 0.0, 0.02, 0.0]}}, "run_times": ["r²SCAN+rVV10 relaxation, perturbation theory and Allen–Feldman sums in our DFT code, 5 runs (100 atoms): 3,730 to 4,411 s each on 16 vCPUs (AMD EPYC).", "r²SCAN+rVV10 relaxation, perturbation theory with a field and Allen–Feldman sums in our DFT code (100 atoms): 3,756 s on 16 vCPUs (AMD EPYC)."]}